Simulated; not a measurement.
{"formula": "Ce2PuN2Te2", "space_group": "C2/m", "property": "plasma frequency and Fermi velocity", "method": {"name": "r²SCAN", "program": "The DFT code and BoltzTraP2 26.3.1", "known_error": "In our tests on 28 metals, its plasma frequencies missed the measured ones by 13% in the median and were mostly too high, most of all in the magnets Fe and FeSn, at 1.7 and 2.6 times the measured."}, "notes": ["BoltzTraP2 interpolated the bands from 947 irreducible k-points. The sums over the Fermi surface are at 300 K, without spin–orbit coupling. The plasma frequency is Drude's, unscreened. All electrons are taken to have one mean free path λ, which isn't calculated. Correlations that make electrons heavier are left out.", "In reality an actinide's 5f bands are much changed by spin–orbit coupling and by correlation, which are left out, so these figures are only a rough guide wherever those bands reach the Fermi level.", "These are the figures of the magnetic order that is given, and can change much with that order.", "Where Ce's 4f states lie at the Fermi level, their correlation can make the real velocity and plasma frequency far lower.", "The remaining notes are on the crystal's structure and ground state.", "r²SCAN leaves the 4f electron of trivalent Ce at the Fermi level, which can make an insulator a metal. A partly filled 4f shell has several states in r²SCAN, and a calculation can end in one that is up to 0.1 eV per atom above the lowest.", "A partly filled 5f shell has several states in r²SCAN, and a calculation can end in one that is up to 0.1 eV per atom above the lowest, with another gap and another ranking of the magnetic orders. In our tests, r²SCAN's volumes for metals with moments on plutonium ran from 6% too small to 10% too large.", "The ground state's moments on plutonium are the spins alone, without the orbital moments that spin–orbit coupling brings. The real moments on plutonium, and their order, may be quite different, and in many such metals they vanish.", "DFT can miss strong correlation in the 5f bands of plutonium, so the real states at the Fermi level may be quite different.", "r²SCAN can give a metal moments that are too large, or that the real one lacks, and can choose the wrong order."], "structure": {"cell": {"a": 12.574, "b": 4.079, "c": 7.816, "beta": 122.41}, "sites": [["Ce", "4i", 0.1965, 0, 0.7742], ["Pu", "2a", 0, 0, 0], ["N", "4i", 0.195, 0, 0.0723], ["Te", "4i", 0.4274, 0, 0.6553]], "relaxed_in": "r²SCAN", "starting_structure": "a calculated one from the Alexandria database"}, "values": {"plasma_frequency_eV": 0.57, "rms_fermi_velocity_1e5_m_per_s": 0.93, "resistivity_times_mean_free_path_1e-16_ohm_m2": 161, "lowest_plasma_frequency_eV": 0.52, "highest_plasma_frequency_eV": 0.61, "resistivity_times_mean_free_path_along_best_axis_1e-16_ohm_m2": 135, "resistivity_times_mean_free_path_along_worst_axis_1e-16_ohm_m2": 184, "spin_polarisation_of_current_percent": 100}, "ground_state": {"method": "r²SCAN", "program": "dft", "energy_above_hull_meV_per_atom": 3, "magnetic_order": "ferromagnetic"}, "notes_on_the_results": {"notes": ["The plasma frequency is 0.61 eV at 15° from the normal to the ab plane, 0.56 at 15° from a and 0.52 along b, with a root mean square of 0.57.", "The resistivity times λ is 135 × 10⁻¹⁶ Ω m² at 24° from the normal to the ab plane, 172 along b and 184 at 3° from [10−1], with a harmonic mean of 161.", "The mean plasma frequency is 0.57 eV for the majority spin and 0.00 eV for the minority spin, which add in squares. In these sums the two spins have 0.34 and 0.00 states per eV and atom. With one relaxation time, the current's spin polarisation is 100%, in favour of the majority spin."]}, "run_times": {"this_property": ["r²SCAN single point with band energies, 6 runs (7 atoms, 576 k-points, spin-polarised): from 2.9 min to 4.2 min (both of those: bands at 320 k-points) on 16 vCPUs (Intel Xeon), summing to 21 min.", "BoltzTraP2, band interpolation and Boltzmann transport, 3 runs (7 atoms): from 3 s (5 bands, 128 irreducible k-points) to 6 s (6 bands, 947 irreducible k-points) on 4 vCPUs, summing to 13 s.", "Together these used 5.7 vCPU-hours."]}}